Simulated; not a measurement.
{"material": "amorphous Sn₅₃Ga₃₈Zn₉ oxide", "family": "amorphous oxide semiconductors", "design": {"base": "Sn", "second": "Ga", "second_percent": 38, "third": "Zn", "third_percent": 9, "fourth": null, "fourth_percent": 0}, "nominal_atomic_percent": {"Ga": 13.97, "O": 63.24, "Sn": 19.49, "Zn": 3.31}, "method": "The learned potential PET-MAD-S 1.6 cooled 6 melts of about 100 atoms (starting temperature 3300 to 4000 K) at 72 to 88 K/ps, with its pressure corrected to DFT's, to 45% of their starting temperature, and then to 300 K in a few ps. r²SCAN+rVV10 then relaxed each glass's atoms and volume at 0 K. Springs kept the hot anions from pairing. So fast a quench leaves more disorder than a real glass has, and the composition may really crystallise or unmix. VASP then calculated the cells in r²SCAN+rVV10 at one k-point, without spin. A cell counts as relaxed if no force is over 0.15 eV/Å. A learned potential proposes how the ions follow a strain or a field, and directions in which it slides are pinned. That can leave one cell's modulus a fifth too high. The moduli are Voigt's averages, an upper bound. Neighbours are counted within 1.32 times the cation's usual distance to its three nearest anions, and their means are over the cations. The mean bond length averages each kind of bond's median. The formation energy is from the elements' crystals and molecules, whose runs had their own cutoff and k-meshes, with no correction. The electrons' responses are plain r²SCAN's. ε∞ is from our DFT code, by perturbation theory on a 3×3×3 mesh, with the cells as VASP had relaxed them. The ions' part of κ is VASP's, with Born charges from a finite field at one k-point. The spectrum is VASP's, of independent electrons on a 3×3×3 mesh, with the empty bands raised by HSE06's shift. Tauc's line is fitted where α is 30,000 to 200,000 per cm, and no gap is given where it ends well below the cells' lowest transitions. The index is at 633 nm, from our DFT code's ε∞, with that spectrum's dispersion.", "check_against_measurements": {"summary": "Against measurements on dense films and bulk glasses of oxides and oxynitrides, this method's mean error, and its root-mean-square error in a change, were: density 1% low and 5% (45 cases); Young's modulus 18% low and 21% (29 cases); index 1% high and 3% (34 cases); dielectric constant κ 3% low and 37% (76 cases); Tauc gap 13% low and 23% (31 cases, and 1 with no value). Over amorphous materials of all sorts, they were 1% high and 2% for 50 bond lengths, and 1% high and 13% for 53 coordination numbers. No formation energy or thermal conductivity was compared. Those cases had ε∞ from VASP's finite field at one k-point, so the index and κ with our DFT code's ε∞ haven't been compared with measurements.", "properties": {"density": {"bar": "met", "least_change_taken_as_resolved": "12%"}, "Young's modulus": {"bar": "missed, with an error in a change of 21% (23% among films), against a bar of 11% and 64% for predicting no change", "least_change_taken_as_resolved": "26%"}, "refractive index": {"bar": "missed, with an error in a change of 4.1% among films, against a bar of 3.5% and 19% for predicting no change", "least_change_taken_as_resolved": "7%"}, "dielectric constant κ": {"bar": "missed, with an error in a change of 37% (45% among films), against a bar of 15% and 90% for predicting no change", "least_change_taken_as_resolved": "57%"}, "mean bond length": {"bar": "missed, with an error in a change of 2.7% among films, against a bar of 2% and 22% for predicting no change", "least_change_taken_as_resolved": "4%"}, "mean coordination number": {"bar": "missed, with an error in a change of 13% (15% among films), against a bar of 10% and 69% for predicting no change", "least_change_taken_as_resolved": "17%"}}}, "density_g_per_cm3": {"mean": 6.169, "standard_error": 0.051, "cells": 6}, "youngs_modulus_gpa": {"mean": 128.291, "standard_error": 6.954, "cells": 6}, "refractive_index": {"mean": 2.087, "standard_error": 0.007, "cells": 4}, "static_dielectric_constant": {"mean": 13.578, "standard_error": 0.347, "cells": 4}, "tauc_gap_ev": {"mean": 2.365, "standard_error": 0.038, "cells": 4}, "mean_coordination": {"mean": 5.33, "standard_error": 0.063, "cells": 6}, "mean_bond_length_angstrom": {"mean": 2.009, "standard_error": 0.004, "cells": 6}, "formation_energy_ev_per_atom": {"mean": -1.822, "standard_error": 0.007, "cells": 6}, "reuss_lower_bound_on_youngs_modulus_gpa": 115.848, "neighbours": {"Ga": {"O": {"number": 4.869, "median_distance_angstrom": 1.918}}, "O": {"Ga": {"number": 1.076, "median_distance_angstrom": 1.918}, "Sn": {"number": 1.776, "median_distance_angstrom": 2.06}, "Zn": {"number": 0.247, "median_distance_angstrom": 2.032}}, "Sn": {"O": {"number": 5.769, "median_distance_angstrom": 2.06}}, "Zn": {"O": {"number": 4.7, "median_distance_angstrom": 2.032}}}, "spectrum": {"note": "Near and below the gap it includes the defect states that so fast a quench leaves.", "photon_energy_ev": [1.4, 1.9, 2.4, 2.9, 3.4, 3.9, 4.4, 4.9, 5.4], "epsilon_2": [0.0, 0.002, 0.019, 0.127, 0.379, 0.689, 0.972, 1.165, 1.393]}, "notes_on_the_results": {"remarks": ["HSE06's highest filled and lowest empty levels at Γ, which may be a defect's, lie 2.45, 2.18, 2.44, 1.97 eV apart in the cells. It puts the six levels on each side of the gap 1.17 eV further apart, on average, than r²SCAN does.", "Tauc's line is fitted to the cells' mean r²SCAN spectrum of independent electrons, raised by that much, where α is 30,000 to 200,000 cm⁻¹. α first reaches 10,000 cm⁻¹ at 3.00 eV and 100,000 cm⁻¹ at 4.45 eV.", "The cells' own indices are 2.090, 2.083, 2.070, 2.104, and those cells' mean density is 6.176 g/cm³."]}, "run_times": ["r²SCAN response to a field in our DFT code, 4 runs (98 to 101 atoms): 26 to 28 s each on one H100."]}